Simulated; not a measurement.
{"film": "amorphous In–Ga–Zn oxide (In:Ga:Zn = 1:2:1)", "defect": "one added H", "method": "Plane-wave PAW DFT in VASP 6.6.1, with the potentials In_d, Ga_d_GW, Zn, O and H, at 450 eV, in a periodic amorphous cell of about 72 metal atoms, made self-consistent at the one k-point (¼, ¼, ¼). Each run begins with a rough one in PBEsol, which in a charged cell gives a BRMIX warning, as it starts from neutral atoms. Every run is a single point at a structure that r²SCAN relaxed in our DFT code, in a cell that a learned potential had quenched. A defect's structure is a minimum from a search about one site. It needn't be the lowest there, nor its charge the stable one. The cell has one defect for about 100 O, and a uniform background cancels any charge. Its O are matched to the perfect film's by the least movement, which also names any vacant site, and a distance from the defect is from the nearest of that site and its H. r²SCAN and LAK are meta-GGAs, and HSE06 is a screened hybrid. A shift is a core electron's binding energy, as XPS sees it, less its element's mean in the perfect cell. An initial-state shift has no hole, and is that of the depth of r²SCAN's 1s level, for the metals too. A shift with the hole comes from the cost in total energy of taking an electron from one atom's O 1s, In 3d, Ga 2p or Zn 2p shell and out of the cell, while the valence electrons relax, without spin, and the atoms and the other core electrons are held. That cost less the 1s level's depth is set against its mean over eight O, or two atoms of that metal, drawn at random from the perfect cell, and the difference is added to the initial-state shift. A defect's cell is aligned with the perfect one on the levels of the half of the atoms that lie furthest from the defect. The atoms described are any hydroxyl's O, the nearest metal to any H on metal and, where electrons are trapped, the nearby metal or pair of metals whose spheres gain most s electrons in r²SCAN. Beside an H, those must also match the metals that hold the electrons in our DFT code. If that leaves no O or no metal, the most changed one is added, which is that within 4 Å whose 1s level the defect moves most, up or down. In, Ga and Zn count as bonded to O within 2.65, 2.35 and 2.5 Å, and to H within 2.45, 2.2 and 2.25, and H to O within 1.3.", "film's_making": "The film is modelled by 8 cubic, periodic and stoichiometric cells of 171 atoms, with no surface and no hydrogen of their own. A learned potential cooled each from a melt, at 10 K/ps from 1,900 to 700 K, at no pressure. r²SCAN relaxed the cells to zero pressure, though a cube keeps a shear stress of about 1 GPa, and aged them: it put a vacancy (neutral, and +2) or a proton at each O, or a hydride beside each metal atom, relaxed, undid that and relaxed again, and kept any form that was over 0.04 eV lower with no O–O or metal–metal bond. A wider search can still find lower ones. A sputtered or ALD film isn't made so, and its structure may differ.", "known_errors": "An initial-state shift can have the wrong sign beside a defect: in our first 450 or so defects, r²SCAN's hole added 0.4 to 1.0 eV at a hydroxyl, and took 0.3 to 1.0 eV from a metal with trapped electrons, 0.2 ± 0.1 from a hydride's metal and 0.1 ± 0.2 from an O beside a vacancy. Beside a charged defect that was alone, with no free carriers, the shifts would be roughly 0.2 eV higher for each positive charge and lower for each negative one, which can be 100% of them, and that isn't added. The few drawn atoms leave the zero of the shifts with a hole unsure by about 0.04 eV, or 8% of a shift of 0.5 eV. In five defects' cells, a cutoff of 600 eV or four k-points moved r²SCAN's shifts by at most 0.01 eV, or 2% of their mean size. Between gases, such shifts were within about 5% of those of PySCF with all electrons, though each metal had only two or three gases. No larger cell was tried, and no second code has repeated a film.", "lab_check": "Against hydroxyls' measured O 1s shifts in eight crystalline hydroxides and oxyhydroxides, r²SCAN's were 14% (0.16 eV) off on average, mostly too small, which passes our bar of 25%. LAK's and HSE06's were 12% off. In amorphous InGaZnO₄, ZnGa₂O₄ and ZnAl₂O₄, seven separations of O 1s from a metal's line, less the same in that metal's own oxide, were 92% (0.23 eV) off in r²SCAN, which misses that bar, though the sources themselves scatter by 0.1 to 0.3 eV. The shifts of metal–metal bonds in GaSe and InSe had the right sign and were 33% too small, but are too few for a test. No shift at a vacancy or a hydride was checked.", "series": "XPS shifts: added H atoms in amorphous In–Ga–Zn oxide (In:Ga:Zn = 1:2:1)", "cell": {"name": "cell 7, site 89", "atoms_with_no_defect": "In18 Ga36 Zn18 O99", "side_Å": 12.81, "film's_density_g/cm³": 5.66}, "charge": "−1", "hydrogen_is": "a hydroxyl", "atoms_within_4_Å_of_the_defect_or_described_below,_by_their_numbers_in_this_cell,_xyz_in_Å": "H 171: 0.00 0.00 0.00; O 168: 0.19 0.65 0.69; In 12: -0.96 0.59 -2.21; O 91: -0.33 -2.35 0.95; Zn 63: 2.51 0.63 0.38; O 148: -2.57 -0.17 0.58; In 10: -1.37 -0.92 2.14; In 9: 0.66 2.65 -0.25; Zn 71: -2.02 1.61 0.98; O 160: 2.10 1.34 -1.42; O 129: 2.40 -0.95 1.54; Zn 54: 0.45 -2.28 -1.93; O 89: 0.73 -0.65 -3.11; Zn 59: -1.78 -2.92 -0.28; O 92: -1.43 -2.42 -2.04; O 164: -0.69 3.17 1.30; O 144: -1.69 1.13 2.92; O 100: 2.33 2.42 1.25; O 96: 1.86 -3.00 -0.83; Ga 28: 2.43 0.02 -2.80; O 120: -0.30 3.02 -2.16; Ga 53: 2.78 -2.57 0.65; Zn 61: 1.57 -1.78 3.09", "about_this_form": ["In r²SCAN this form's highest filled level lies over the conduction edge or within 0.3 eV of it, so in a larger cell the band may take its electrons.", "Its H is bonded as at charge +1, and metals nearby trap the two further electrons. Except in Ga-rich films with no In, such forms nearly always lie over their site's form at +1 in HSE06, even with the Fermi level at the conduction edge.", "The film doesn't go back once this defect is undone, so its changes include a lasting rearrangement."], "atoms": [{"line": "O 1s of atom 168", "is": "a hydroxyl's O", "neighbours_(and_how_many_O_each_metal_has)": "In at 2.26 Å (6 O), Zn at 2.34 Å (5 O), Zn at 2.42 Å (5 O), In at 2.64 Å (6 O); H at 0.968 Å", "from_the_defect_Å": 0.97, "in_the_perfect_film": "Zn at 1.97 Å (5 O), In at 2.06 Å (5 O), In at 2.12 Å (6 O)", "moved_from_there_Å": 1.26, "initial-state_shift_in_r²SCAN_eV": -0.01, "of_which_the_change_from_the_perfect_film_eV": 0.58, "shift_with_the_hole_eV": {"r²SCAN": 0.04, "LAK": 0.11, "HSE06": -0.01}}, {"line": "In 3d of atom 12", "is": "a metal with a share of the trapped electrons", "neighbours": "O at 2.16, 2.28 and 2.52 Å; nearest metal Ga at 3.02 Å", "from_the_defect_Å": 2.48, "in_the_perfect_film": "O at 2.06, 2.11, 2.16, 2.18 and 2.30 Å; nearest metal Ga at 2.95 Å", "moved_from_there_Å": 0.53, "s_electrons_gained_in_r²SCAN": 0.37, "initial-state_shift_in_r²SCAN_eV": 0.2, "of_which_the_change_from_the_perfect_film_eV": 0.13, "shift_with_the_hole_eV": {"r²SCAN": -0.51, "LAK": -0.52, "HSE06": -0.59}}], "other_atoms_within_4_Å": {"columns": "the atom (and its neighbours), its distance from the defect in Å, its initial-state shift in r²SCAN, and the change in that from the perfect film, in eV", "rows": ["O 91 (InGaZn) 2.55 -0.30 -0.35", "Zn 63 (5 O, was 4 O) 2.61 -0.26 -0.13", "O 148 (InGaZn) 2.64 -0.35 0.27", "In 10 (6 O, was 5 O) 2.70 -0.14 -0.10", "In 9 (6 O) 2.74 0.10 0.46", "Zn 71 (5 O) 2.76 -0.24 0.48", "O 160 (InGaZn2) 2.87 0.20 0.01", "O 129 (GaZn3) 3.01 0.15 -0.17", "Zn 54 (4 O) 3.02 -0.16 -0.09", "O 89 (In2GaZn, was In2Ga) 3.26 0.25 0.29", "Zn 59 (4 O) 3.43 -0.43 -0.65", "O 92 (GaZn2, was InGaZn2) 3.47 -0.42 -0.86", "O 164 (In2GaZn) 3.49 -0.05 0.38", "O 144 (In3Zn) 3.56 -0.06 0.07", "O 100 (InGa2Zn) 3.58 -0.16 -0.12", "O 96 (Ga2Zn) 3.63 0.23 0.00", "Ga 28 (4 O) 3.71 -0.07 0.03", "O 120 (In2GaZn, was InGaZn) 3.73 0.30 0.46", "Ga 53 (4 O) 3.85 -0.02 0.04", "Zn 61 (4 O) 3.90 0.14 -0.07"]}, "initial-state_shifts_in_r²SCAN_of_the_cell's_98_O_other_than_a_hydroxyl's": {"mean_change_from_the_perfect_film_of_the_11_within_4_Å_eV": 0.0, "greatest_eV": {"here": 0.89, "at_the_same_sites_in_the_perfect_film": 0.83}, "number_over_+0.8_eV": {"here": 4, "at_the_same_sites_in_the_perfect_film": 3}}, "rough_addition_to_the_shifts_beside_the_defect_if_it_were_alone,_with_no_background_or_free_carriers,_as_a_point_charge_in_the_film's_calculated_static_permittivity_eV": -0.21, "mean_seconds_for_one_hole_on_16_vCPUs,_with_the_last_two_starting_from_r²SCAN's_orbitals": {"the start in PBEsol": 300, "r²SCAN": 444, "LAK": 611, "HSE06": 3005}, "run_times": ["r²SCAN ground state, with core levels and field gradients, in VASP, 2 runs (171 to 172 atoms): 662 to 730 s each on 16 vCPUs (AMD EPYC).", "single points with a core hole in r²SCAN, then LAK, then HSE06, in VASP, 2 runs (172 atoms): 4,312 to 4,412 s each on 16 vCPUs (AMD EPYC, Intel Xeon).", "LAK ground state, with core levels and field gradients, in VASP (172 atoms): 645 s on 16 vCPUs (Intel Xeon).", "HSE06 ground state, with core levels and field gradients, in VASP (172 atoms): 3,644 s on 16 vCPUs (AMD EPYC)."]}